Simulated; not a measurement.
{"formula": "BiGaIr2S6", "space_group": "P2_1/m", "property": "point defect", "of": {"defect": "Gd on Bi's site"}, "method": {"name": "HSE06 supercell at one k-point, with the atoms held where r²SCAN left them after a search in PBEsol, and corrected for its size, with the 4f electrons of Gd held in the core, as many as Gd³⁺ has", "program": "VASP 6.6.1, with our DFT code for the band gap and the permittivities, and pydefect 0.10.1 for the correction", "known_error": "This sort of defect wasn't checked systematically, but donors' levels deeper than 0.1 eV were 0.3 eV from measured ones on average, and anion vacancies' 0.5 eV; any level at which the 4f shell of Gd gains or loses an electron is missing, and so is any charge that needs one."}, "notes": ["Charges from +2 to −2 were calculated, in a supercell of 60 atoms whose images lie 10.6 Å apart. There, at one mean-value k-point, away from Γ, VASP relaxed 15 defect structures with PBEsol, and then, with r²SCAN, the best at each charge that the defect held. A relaxation stops, often at its first step in the second functional, once it is predicted to gain under 4 meV more in the first or 8 meV in the second, and that gain is counted. One that runs out of steps may have up to 50 meV left. The size correction (after Kumagai and Oba) uses a static permittivity of 13 to 26 by axis.", "The 4f electrons of Gd are held in the core, so any band edge, level or trapping that they would bring is left out.", "An electron that might trap itself beside it wasn't sought. Only the nearest neighbours are listed, so longer bonds may be left out."], "caution": "The crystal's structure or ground state is in some doubt; see the notes after the results.", "structure": {"cell": {"a": 10.56, "b": 3.683, "c": 11.565, "beta": 116.24}, "sites": [["Bi", "2e", 0.0995, 0.25, 0.372], ["Ga", "2e", 0.6623, 0.25, 0.9211], ["Ir", "2e", 0.2516, 0.25, 0.7526], ["Ir", "2e", 0.4572, 0.25, 0.3532], ["S", "2e", 0.0499, 0.25, 0.7963], ["S", "2e", 0.2537, 0.25, 0.1446], ["S", "2e", 0.4587, 0.25, 0.7228], ["S", "2e", 0.6322, 0.25, 0.5699], ["S", "2e", 0.6399, 0.25, 0.107], ["S", "2e", 0.8554, 0.25, 0.3917]], "relaxed_in": "r²SCAN", "starting_structure": "a calculated one from the Open Quantum Materials Database"}, "values": {"host_band_gap_eV": 1.65, "stable_charges": [0], "transition_levels": []}, "ground_state": {"method": "r²SCAN", "program": "our DFT code", "energy_above_hull_meV_per_atom": 28, "magnetic_order": "none"}, "notes_on_the_results": {"notes": ["VASP then ran HSE06 on one of the defect's structures and on the perfect cell, with the atoms held. Those are the states that were stable in r²SCAN or might become so, and the hybrid hasn't tested any other charge. The valence-band top is the perfect cell's highest level, moved by r²SCAN's step from its k-point to the true top, and the gap of 1.6 eV is HSE06's by our DFT code. These values leave out spin–orbit coupling, which narrows the ground state's gap by 0.07 eV.", "The defect is neutral at every Fermi level, with no level found in the gap. No positive state was found to be stable in the gap. No negative state was found to be stable in the gap.", "Counting from the valence-band top, the study from r²SCAN's energies, in the same gap, has no level in the gap.", "At a charge of 0, it has 7 S at 2.77 to 2.97 Å, where Bi had 7 S at 2.64 to 3.19 Å, and lies 0.3 Å off the site.", "The remaining notes are on the crystal's structure and ground state.", "Spin–orbit coupling narrows the gap in r²SCAN little, if at all. In our tests on such compounds of Pb, Bi or Po, that gap was typically 20 to 30% narrower than HSE06's, which may itself be too wide."]}, "run_times": {"this_property": ["Our DFT code, r²SCAN single point (20 atoms, 24 k-points): 22 s on 4 vCPUs (AMD EPYC).", "Our DFT code, r²SCAN single point (20 atoms, 100 k-points): 16 s on 16 vCPUs (AMD EPYC).", "Our DFT code, HSE06 single point with band energies (20 atoms, 48 k-points, bands at 4 k-points): 3.1 min on 32 vCPUs (AMD EPYC).", "Our DFT code, r²SCAN single point with band energies (20 atoms, 70 k-points, bands at 4 k-points): 10 s on 16 vCPUs (AMD EPYC).", "Our DFT code, r²SCAN DFPT Γ-point phonons, permittivity and Born charges with their ground state (20 atoms, 70 k-points, further k-points of its own for the field's response): 3.5 min on 16 vCPUs (AMD EPYC).", "pydefect, finite-size charge corrections, 12 runs: 2 to 3 s each on 4 vCPUs (AMD EPYC), summing to 31 s.", "Its runs, timed or not, include those on the perfect crystal, and the semilocal search for the defect's structures."]}}